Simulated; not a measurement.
{"formula": "C8H5N5", "space_group": "P-1", "property": "spin–orbit splittings at the band edges", "method": {"name": "r²SCAN with spin–orbit coupling", "program": "dft", "known_error": "In our tests on 11 semiconductors with no atom heavier than tellurium, r²SCAN's split-off energies were typically 5% under the measured ones (in Carrier and Wei, arXiv:cond-mat/0403409), while its gaps are usually too narrow, and its spin splittings have had only one test against measurement (Sakano et al., arXiv:1205.3005)."}, "notes": ["The bands, and so the gap, were made self-consistent with spin–orbit coupling, with no atom moved.", "The crystal has an inversion, which with time reversal keeps every level twofold, so no band's spins are split.", "Coordinates of k are in the reciprocal axes of the conventional cell.", "The remaining notes are on the crystal's structure and ground state.", "In a crystal of molecules, the gap in r²SCAN+rVV10 was typically 35 to 45% narrower than by G₀W₀ in our tests."], "values": {"r²SCAN_gap_without_the_coupling_eV": 3.56, "r²SCAN_gap_with_the_coupling_eV": 3.56, "valence_top_at": "Γ", "conduction_bottom_at": "near k = (0.12, 0.17, −0.12)", "valence_spin_splitting_meV": 0, "valence_spin_splitting_coefficient_α_eV_Å": 0, "conduction_spin_splitting_meV": 0, "conduction_spin_splitting_coefficient_α_eV_Å": 0}, "structure": {"cell": {"a": 6.444, "b": 6.449, "c": 10.089, "alpha": 79.81, "beta": 83.67, "gamma": 75.56}, "sites": [["C", "2i", 0.016, 0.1632, 0.1388], ["C", "2i", 0.0335, 0.7194, 0.7382], ["C", "2i", 0.1088, 0.7161, 0.9731], ["C", "2i", 0.207, 0.6204, 0.3767], ["C", "2i", 0.3597, 0.8298, 0.6146], ["C", "2i", 0.3727, 0.2952, 0.7832], ["C", "2i", 0.4101, 0.489, 0.7086], ["C", "2i", 0.403, 0.468, 0.3606], ["H", "2i", 0.0071, 0.4374, 0.2367], ["H", "2i", 0.0186, 0.9971, 0.8357], ["H", "2i", 0.061, 0.184, 0.3441], ["H", "2i", 0.1869, 0.1422, 0.1068], ["H", "2i", 0.2766, 0.9964, 0.5848], ["N", "2i", 0.0479, 0.7478, 0.3916], ["N", "2i", 0.2111, 0.6173, 0.0602], ["N", "2i", 0.2597, 0.6823, 0.6902], ["N", "2i", 0.3481, 0.1319, 0.8436], ["N", "2i", 0.4369, 0.2554, 0.4181]], "relaxed_in": "r²SCAN+rVV10", "starting_structure": "a measured one from the Crystallography Open Database"}, "ground_state": {"method": "r²SCAN+rVV10", "program": "dft", "energy_above_hull_meV_per_atom": 326, "magnetic_order": "none"}, "notes_on_the_results": {"notes": ["Without the coupling, neither edge is a threefold level that lies clear of the other bands, so no split-off energy is given.", "The remaining notes are on the crystal's structure and ground state.", "Its volume ends 7% smaller than in the measured structure from which it began. The calculation leaves out thermal and zero-point expansion."]}, "run_times": {"this_property": ["r²SCAN single point, 2 runs (36 atoms): 6 s (24 k-points) and 17 s (108 k-points) on 16 vCPUs (AMD EPYC).", "r²SCAN single point with band energies, 3 runs (36 atoms, 24 k-points): from 7 s (bands at 31 k-points) to 40 s (bands at 77 k-points) on 16 vCPUs, summing to 54 s.", "r²SCAN+SOC single point with band energies (36 atoms, 24 k-points, with a search for the band edges over many further k-points): 17 s on 16 vCPUs (Intel Xeon).", "Together these used 25 vCPU-minutes."]}}